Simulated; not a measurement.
{"formula": "CoPt3O8", "space_group": "R-3m", "property": "electronic permittivity and Born charges", "method": {"name": "HSE06 perturbation theory, with the ions held, on the structure from r²SCAN+rVV10, in its magnetic order", "program": "dft", "known_error": "In our tests of HSE06 on 15 magnetic insulators, beside four in which it gave no value or didn't finish, the electronic permittivity was typically 6% from the measured one, and no crystal's mean error was much over 10%, except in two compounds of Eu, whose values were 20 and 51% too high, but no tested crystal was made of layers or chains."}, "notes": ["The indices and the reflectance, at normal incidence, hold well below the gap and above the vibrations, and the polarisability is by Clausius and Mossotti's relation. A single permittivity is a mean over directions, and the single index and the reflectance follow from the mean electronic permittivity. The principal indices are listed lowest first, and the birefringence is their spread.", "Tensors have x along a and y in the plane of a and b, and a Born tensor is that of the atom at its site's listed position, with a row for each direction of the field. An element's sites are numbered in the structure's order.", "The structure's stability wasn't tested in HSE06.", "The values leave out spin–orbit coupling.", "The remaining notes are on the crystal's structure and ground state.", "Without a U, the gap in r²SCAN+rVV10 of a compound with moments on an open d shell can be several times too narrow.", "r²SCAN+rVV10 can choose the wrong magnetic order, or give one to a crystal that really has none."], "caution": "Some of these results are doubtful; see the notes after them.", "values": {"electronic_permittivity": 7.34, "refractive_index": 2.71, "principal_refractive_indices": [1.774, 3.072, 3.072], "birefringence": 1.298, "reflectance_below_the_gap": 0.212, "electronic_polarisability_Å3_per_formula_unit": 22.1, "electronic_permittivity_tensor": [[9.43, 0, 0], [0, 9.43, 0], [0, 0, 3.15]], "born_charges_e": [{"site": "Co", "mean": 3.7, "tensor": [[4.96, 0, 0], [0, 4.96, 0], [0, 0, 1.18]]}, {"site": "Pt", "mean": 3.63, "tensor": [[5.54, 0, 0], [0, 4.31, 0.44], [0, 0.11, 1.04]]}, {"site": "O1", "mean": -1.77, "tensor": [[-2.39, 0, 0], [0, -2.39, 0], [0, 0, -0.54]]}, {"site": "O2", "mean": -1.84, "tensor": [[-2.68, 0.31, 0], [0.31, -2.31, 0], [0.03, -0.02, -0.54]]}]}, "structure": {"cell": {"a": 6.081, "c": 12.753}, "sites": [["Co", "3a", 0, 0, 0], ["Pt", "9e", 0.5, 0, 0], ["O", "6c", 0, 0, 0.2574], ["O", "18h", 0.1587, 0.8413, 0.0718]], "relaxed_in": "r²SCAN+rVV10", "starting_structure": "a calculated one from the Alexandria database"}, "ground_state": {"method": "r²SCAN+rVV10", "program": "dft", "energy_above_hull_meV_per_atom": 98, "magnetic_order": "antiferromagnetic", "kind_of_order_is_decided_in_this_method": false}, "notes_on_the_results": {"notes": ["Where the gap without exact exchange is narrow or closed, as it is here, HSE06's electronic permittivity can be far off.", "The remaining notes are on the crystal's structure and ground state.", "The magnetic order is undecided, since the lowest states are too close to rank with confidence."]}, "run_times": {"this_property": ["HSE06 single point (24 atoms, 36 k-points, spin-polarised): 36 s on 16 vCPUs (AMD EPYC).", "HSE06 DFPT permittivity and Born charges with their ground state (24 atoms, 36 k-points, further k-points of its own for the field's response, spin-polarised): 5.5 min on 32 vCPUs (AMD EPYC).", "Together these used 3.1 vCPU-hours."]}}